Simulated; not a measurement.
{"formula": "BPSe4", "space_group": "I-4", "property": "orbital make-up of the electronic states", "method": {"name": "r²SCAN, with Löwdin's projections of the states", "program": "our DFT code", "known_error": "In our tests on 61 crystals, our DFT code and VASP agreed within 0.05 eV on a centre and 1 point on a share nine times in ten, but another choice of orbitals often changes a share by 10 to 60% of itself, and typically moves a centre by 0.1 eV, or by 0.3 for an early metal's d and 0.7 for a metal's p."}, "notes": ["Our DFT code projects the states on free atoms' orbitals, made orthogonal by Löwdin's method, and our own script averages over energy, so counts and shares are approximate.", "A shell's centre is the mean energy of the middle 80% of its filled states, over all its element's atoms, and its marks are the means around their 10% and 90% points. Its count includes its share of the bonds, so a formally empty shell has one too.", "Energies are from the valence-band top, and states are counted down to −17 eV. A shell may have gaps between its marks, so its centre is a mean and needn't be a level. Weight in a distant band can pull a mark far out, and the centre too.", "The shares of the highest filled and the lowest empty state are means over any states that are degenerate with them. Those within 0.3 eV can differ, since a flatter band nearby can outweigh that state.", "The rest of the states lies in shells that aren't named, such as most elements' outer s, or in no orbital, as between the atoms.", "These states are calculated without spin–orbit coupling, which would split Se 4p.", "The remaining notes are on the crystal's structure and ground state.", "The gap in r²SCAN is typically 20 to 30% too narrow, by our tests."], "values": {"filled_shells": {"B 2p": {"electrons_per_atom": 2.4, "centre_eV": null, "lower_mark_eV": null, "upper_mark_eV": -2.2}, "P 3p": {"electrons_per_atom": 3.0, "centre_eV": null, "lower_mark_eV": null, "upper_mark_eV": -2.7}, "Se 4p": {"electrons_per_atom": 4.2, "centre_eV": -2.76, "lower_mark_eV": -7.0, "upper_mark_eV": -0.6}}, "shares_within_0.3_eV_of_the_valence_band_top_percent": {"Se 4p": 96, "B 2p": 1, "P 3p": 1, "the rest": 3}, "shares_within_0.3_eV_of_the_conduction_band_bottom_percent": {"Se 4p": 64, "P 3p": 2, "B 2p": 1, "the rest": 33}, "shares_of_the_highest_filled_state_percent": {"Se 4p": 96, "B 2p": 1, "the rest": 3}, "shares_of_the_lowest_empty_state_percent": {"Se 4p": 66, "the rest": 34}}, "structure": {"cell": {"a": 5.707, "c": 8.546}, "sites": [["B", "2a", 0, 0, 0], ["P", "2c", 0, 0.5, 0.25], ["Se", "8g", 0.2113, 0.234, 0.1181]], "relaxed_in": "r²SCAN", "starting_structure": "a calculated one from the Open Quantum Materials Database"}, "ground_state": {"method": "r²SCAN", "program": "our DFT code", "energy_above_hull_meV_per_atom": 22, "magnetic_order": "none"}, "notes_on_the_results": {"notes": ["Part of B 2p lies far down, among the s bands, which pull its lower mark down to −13.6 eV, and can pull its centre too, which comes out at −6.04 eV, so neither is given as a value.", "Part of P 3p lies far down, among the s bands, which pull its lower mark down to −13.5 eV, and can pull its centre too, which comes out at −6.32 eV, so neither is given as a value."]}, "run_times": {"this_property": ["Our DFT code, r²SCAN single point with density of states (6 atoms, 6×6×6 k-mesh, 13×13×13 k-mesh for the density of states): 16 s on 16 vCPUs (AMD EPYC)."]}}